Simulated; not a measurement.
{"formula": "Rh2SiSb", "space_group": "P2_1/m", "property": "plasma frequency and Fermi velocity", "method": {"name": "r²SCAN", "program": "The DFT code and BoltzTraP2 26.3.1", "known_error": "In our tests on 28 metals, its plasma frequencies missed the measured ones by 13% in the median and were mostly too high, most of all in the magnets Fe and FeSn, at 1.7 and 2.6 times the measured."}, "notes": ["BoltzTraP2 interpolated the bands from 428 irreducible k-points. The sums over the Fermi surface are at 300 K, without spin–orbit coupling. The plasma frequency is Drude's, unscreened. All electrons are taken to have one mean free path λ, which isn't calculated. Correlations that make electrons heavier are left out."], "values": {"plasma_frequency_eV": 3.79, "rms_fermi_velocity_1e5_m_per_s": 7.24, "resistivity_times_mean_free_path_1e-16_ohm_m2": 25.4, "lowest_plasma_frequency_eV": 2.51, "highest_plasma_frequency_eV": 5.05, "resistivity_times_mean_free_path_along_best_axis_1e-16_ohm_m2": 14.7, "resistivity_times_mean_free_path_along_worst_axis_1e-16_ohm_m2": 57.5}, "structure": {"cell": {"a": 5.585, "b": 3.671, "c": 6.391, "beta": 89.92}, "sites": [["Rh", "2e", 0.0061, 0.25, 0.2657], ["Rh", "2e", 0.4964, 0.25, 0.1802], ["Si", "2e", 0.8072, 0.25, 0.9246], ["Sb", "2e", 0.2985, 0.25, 0.5871]], "relaxed_in": "r²SCAN", "starting_structure": "a calculated one from the Open Quantum Materials Database"}, "ground_state": {"method": "r²SCAN", "program": "dft", "energy_above_hull_meV_per_atom": 73, "magnetic_order": "none"}, "notes_on_the_results": {"notes": ["The plasma frequency is 5.05 eV along b, 3.36 at 5° from the normal to the ab plane and 2.51 at 5° from a, with a root mean square of 3.79. On their own k-mesh, these sums have 0.17 states per eV and atom at the Fermi level.", "The resistivity times λ is 14.7 × 10⁻¹⁶ Ω m² along b, 30.7 at 5° from the normal to the ab plane and 57.5 at 5° from a, with a harmonic mean of 25.4."]}, "run_times": {"this_property": ["r²SCAN single point with band energies, 3 runs (8 atoms, 324 k-points): from 6 s (bands at 155 k-points) to 12 s (bands at 428 k-points) on 16 vCPUs (AMD EPYC), summing to 28 s.", "BoltzTraP2, band interpolation and Boltzmann transport, 2 runs (8 atoms, 5 bands): 6 s (155 irreducible k-points) and 6 s (428 irreducible k-points) on 4 vCPUs (AMD EPYC).", "Together these used 8.3 vCPU-minutes."]}}